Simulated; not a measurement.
{"material": "amorphous Ca₄₀Al₃₇Si₂₃ oxide", "nominal_atomic_percent": {"Al": 15.32, "Ca": 16.56, "O": 58.59, "Si": 9.52}, "how_its_cells_were_made": "The learned potential PET-MAD-S 1.6 cooled 6 melts of about 102 atoms (starting temperature 3600 to 3900 K) at 80 to 86 K/ps, with its pressure corrected to DFT's, to 45% of their starting temperature, and then to 300 K in a few ps. VASP, in r²SCAN+rVV10 without spin, then relaxed each glass's atoms and volume at 0 K. Springs kept the hot anions from pairing. So fast a quench leaves more disorder than a real glass has, and the composition may really crystallise or unmix.", "cell": "Number 5 of 6. One cell's values scatter about the glass's.", "atoms_in_the_cell": {"Al": 16, "Ca": 17, "O": 59, "Si": 9}, "structure": {"method": "A learned potential's quench, last relaxed in r²SCAN+rVV10 by our DFT code.", "cubic_cell_side_angstrom": 10.887, "positions_angstrom": {"Al": [[8.9, 7.17, 2.76], [9.0, 5.07, 0.86], [7.56, 4.92, 3.79], [5.11, 10.36, 8.68], [9.41, 2.08, 0.82], [5.49, 1.75, 3.94], [7.28, 8.86, 0.73], [5.46, 4.19, 5.7], [3.26, 9.01, 3.1], [4.26, 8.45, 10.69], [7.89, 1.2, 9.3], [6.34, 0.66, 0.56], [1.21, 0.68, 0.24], [6.21, 1.18, 6.76], [8.68, 5.78, 8.83], [3.08, 4.68, 1.04]], "Ca": [[1.84, 10.18, 8.7], [7.75, 9.07, 7.79], [9.73, 0.56, 6.4], [6.3, 3.6, 0.86], [5.81, 6.03, 9.76], [3.7, 2.56, 9.26], [1.0, 7.55, 1.08], [10.72, 3.13, 8.9], [4.2, 7.98, 6.1], [9.47, 5.03, 5.99], [0.47, 10.69, 3.14], [3.16, 1.38, 5.44], [5.34, 6.78, 2.57], [1.19, 6.45, 3.99], [0.1, 7.37, 7.9], [0.64, 3.45, 2.44], [7.03, 9.77, 3.91]], "O": [[8.63, 6.21, 4.18], [10.27, 9.74, 8.38], [2.48, 0.32, 1.4], [2.89, 6.08, 5.33], [6.38, 3.0, 6.82], [7.69, 0.59, 7.57], [7.29, 5.19, 7.81], [9.29, 2.69, 2.5], [0.0, 1.25, 1.33], [2.66, 4.66, 10.15], [8.82, 7.41, 8.46], [3.7, 8.38, 1.45], [4.82, 1.6, 0.59], [8.13, 3.48, 4.67], [9.98, 3.68, 0.26], [7.66, 4.87, 2.05], [1.61, 0.36, 6.74], [7.41, 7.83, 2.16], [3.83, 9.88, 9.76], [5.76, 3.64, 9.4], [4.42, 4.79, 6.99], [1.22, 7.03, 9.85], [4.64, 2.98, 4.8], [5.94, 0.59, 5.16], [4.17, 1.05, 3.08], [2.07, 8.68, 6.86], [8.75, 9.33, 10.71], [0.31, 4.41, 4.59], [9.94, 6.38, 1.59], [1.58, 8.51, 3.02], [8.2, 2.86, 8.74], [8.5, 9.12, 5.68], [7.97, 5.45, 10.39], [6.68, 10.27, 1.62], [1.87, 5.49, 1.97], [8.77, 0.8, 4.29], [4.72, 8.48, 3.96], [2.16, 5.77, 7.83], [9.72, 8.6, 3.41], [6.02, 5.33, 4.51], [10.57, 7.24, 5.66], [6.46, 0.12, 9.74], [4.73, 0.97, 7.75], [5.53, 9.12, 7.54], [2.67, 10.14, 4.62], [4.75, 5.19, 1.03], [9.57, 0.83, 9.87], [2.85, 2.95, 1.54], [6.0, 8.14, 10.65], [10.54, 2.71, 6.54], [6.81, 2.11, 2.9], [10.15, 5.11, 8.18], [0.1, 9.79, 5.29], [3.79, 7.03, 9.64], [7.69, 1.79, 0.28], [0.51, 9.95, 10.72], [2.16, 3.57, 6.31], [1.17, 1.96, 4.35], [1.7, 1.5, 9.69]], "Si": [[6.9, 3.67, 8.24], [3.56, 1.49, 1.67], [2.88, 5.06, 6.54], [2.45, 6.12, 9.41], [0.76, 3.11, 5.44], [9.86, 8.54, 5.05], [1.66, 9.88, 5.87], [8.31, 2.2, 3.65], [9.95, 10.08, 9.93]]}}, "density": {"method": "The volume that VASP's r²SCAN+rVV10 gave after the learned potential's quench.", "known_error": "It was 4% from the measured density (root mean square) in 45 oxide glasses and dense films.", "g_per_cm3": 2.97}, "thermal_conductivity": {"method": "Calculated by the harmonic theory of Allen and Feldman, in r²SCAN+rVV10 without spin, by our plane-wave PAW DFT code. That relaxed the cell's atoms again at its volume, to 0.003 eV/Å, and found its force constants by perturbation theory, at 500 eV and Γ. They were interpolated to 4×4×4 wavevectors, with the long-ranged forces of the Born charges. A mode's diffusivity sums its couplings to the others by the heat flux, and we gave that sum's delta function a Gaussian's standard deviation of 1.2 meV, which is four spacings of the lower half of the modes. The modes have Bose–Einstein statistics, and the structure is frozen at every temperature. Anharmonicity, the long free paths of sound waves, any electrons' heat and a film's interfaces are left out.", "known_error": "It usually reads low, and it failed its check on films. For about 55 bulk oxide glasses at room temperature, it gave a median 0.8 of the measured value, and 0.65 to 1.1 for eight in ten. About a quarter of those were measured as diffusivities, which we multiplied by our own heat capacities. For 19 oxide and nitride films the median was 0.8 too, but that range was 0.5 to 1.6, and it predicted the changes between one laboratory's films no better than assuming none. In–Zn and In–Ga–Zn oxides read 0.45 to 0.75, and no oxide of Hf or Zr could be checked. Other temperatures are nearly unchecked, and the cold values can be much lower still, as Si₃N₄'s was at 100 K.", "at_300_k_w_per_m_k": 0.969, "along_x_y_and_z_at_300_k_w_per_m_k": [0.984, 0.915, 1.01], "by_temperature_w_per_m_k": {"100 K": 0.501, "150 K": 0.697, "200 K": 0.824, "250 K": 0.909, "300 K": 0.969, "400 K": 1.05, "500 K": 1.09, "600 K": 1.12}}, "dielectric_response": {"method": "Perturbation theory in r²SCAN+rVV10 by our DFT code, on a shifted 2×2×2 mesh, with the ions' part from the harmonic modes at Γ. One soft mode can dominate that part in a cell.", "known_error": "These weren't themselves checked against measurements. In 356 oxide cells both constants were a median 2% above those of a method in VASP, whose static constant erred by about 25% against measured oxides. That one was 1.6 to 1.8 times too high for five of nine films with much La or Zr, and only 0.4 to 0.6 of the four highest measured constants, those of Nb₂O₅, SrTa₂O₆, LaLuO₃ and a bismuth borate.", "electronic_dielectric_constant": 2.82, "static_dielectric_constant": 10.6, "mean_born_charges_e": {"Al": 2.58, "Ca": 2.37, "O": -1.84, "Si": 3.01}}, "run_times": ["r²SCAN+rVV10 relaxation, perturbation theory with a field and Allen–Feldman sums in our DFT code (101 atoms): 441 s on 16 vCPUs (AMD EPYC)."]}